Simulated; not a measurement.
{"formula": "PbO2", "space_group": "Pbcn", "property": "vacancy", "of": {"defect": "O vacancy", "charge": 0}, "method": {"name": "r²SCAN supercell, relaxed in a fixed cell", "program": "dft", "known_error": "In 25 pure metals the vacancy's energy was 0.3 eV from the measured one on average and up to 1.1 eV off, and O's in twelve oxides 0.8 eV and up to 1.9; no alloy or metallic compound was checked, and of magnetic compounds only two oxides, whose O vacancies were 0.3 and 0.9 eV too high."}, "notes": ["The values leave out spin–orbit coupling."], "caution": "The crystal's structure or ground state is in some doubt; see the notes after the results.", "values": {"formation_energy_with_its_atom_put_in_its_element_eV": null, "element_as": null, "change_of_net_moment_muB": null}, "structure": {"cell": {"a": 5.044, "b": 5.949, "c": 5.479}, "sites": [["Pb", "4c", 0, 0.179, 0.25], ["O", "8d", 0.2325, 0.0958, 0.5722]], "relaxed_in": "r²SCAN", "starting_structure": "a measured one from the Crystallography Open Database"}, "ground_state": {"method": "r²SCAN", "program": "dft", "energy_above_hull_meV_per_atom": 0, "magnetic_order": "none"}, "notes_on_the_results": {"notes": ["Its energy isn't settled. The electrons or holes that it frees crowd the bands of so small a supercell, which can make its energy far too high. In a supercell of 48 atoms that repeats every 9.5 Å, the calculation gave 1.22 eV for the vacancy, against O₂ molecules. A lone vacancy's energy in this crystal may be very different, so nothing here counts as a value. A learned potential (PET-OMat) gave DFT its first guess.", "The remaining notes are on the crystal's structure and ground state.", "The ground state's bands, in r²SCAN, touch or overlap only slightly, and that functional can close a real gap."]}, "run_times": {"this_property": ["The learned potential PET-OMat, relaxations of a supercell with a vacancy (47 atoms, 1 defect position): 27 s on 16 vCPUs (AMD EPYC).", "r²SCAN relaxation in a fixed cell, 2 runs (3×3×3 k-mesh): 45 s (48 atoms, 5 steps) and 64 s (47 atoms, 7 steps) on 16 vCPUs (AMD EPYC).", "r²SCAN single point, 3 runs: from 12 s (12 atoms, 864 k-points) to 2.9 min (47 atoms, 6×6×6 k-mesh) on 16 vCPUs, summing to 3.5 min.", "r²SCAN single point (12 atoms, 108 k-points): 10 s on 4 vCPUs (AMD EPYC).", "Together these used 93 vCPU-minutes.", "Its runs, timed or not, include those on the perfect crystal, but not any shared ones behind its element's energy."]}}